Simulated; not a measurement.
{"formula": "TlMgScCl6", "space_group": "P-31c", "property": "orbital make-up of the electronic states", "method": {"name": "r²SCAN+rVV10, with Löwdin's projections of the states", "program": "our DFT code", "known_error": "In our tests on 61 crystals, our DFT code and VASP agreed within 0.05 eV on a centre and 1 point on a share nine times in ten, but another choice of orbitals often changes a share by 10 to 60% of itself, and typically moves a centre by 0.1 eV, or by 0.3 for an early metal's d and 0.7 for a metal's p."}, "notes": ["Our DFT code projects the states on free atoms' orbitals, made orthogonal by Löwdin's method, and our own script averages over energy, so counts and shares are approximate.", "A shell's centre is the mean energy of the middle 80% of its filled states, over all its element's atoms, and its marks are the means around their 10% and 90% points. Its count includes its share of the bonds, so a formally empty shell has one too.", "Energies are from the valence-band top, and states are counted down to −17 eV. A shell may have gaps between its marks, so its centre is a mean and needn't be a level. Weight in a distant band can pull a mark far out, and the centre too.", "The shares of the highest filled and the lowest empty state are means over any states that are degenerate with them. Those within 0.3 eV can differ, since a flatter band nearby can outweigh that state.", "The rest of the states lies in shells that aren't named, such as most elements' outer s, or in no orbital, as between the atoms. Most metals' empty p shells aren't projected on, so their neighbours' counts and shares take in part of that weight.", "The d shell of Sc is wide enough to take in part of the neighbours' states, so its weight in the filled states can be too high.", "These states are calculated without spin–orbit coupling, which would split Tl 6p.", "The remaining notes are on the crystal's structure and ground state.", "The gap of a halide in r²SCAN+rVV10 is typically 25 to 35% too narrow, by our tests."], "values": {"filled_shells": {"Tl 6s": {"electrons_per_atom": 2.0, "centre_eV": -2.71, "lower_mark_eV": -4.4, "upper_mark_eV": -0.3}, "Tl 6p": {"electrons_per_atom": 0.7, "centre_eV": null, "lower_mark_eV": null, "upper_mark_eV": -1.6}, "Sc 3d": {"electrons_per_atom": 1.5, "centre_eV": null, "lower_mark_eV": null, "upper_mark_eV": -1.5}, "Cl 3p": {"electrons_per_atom": 5.6, "centre_eV": -2.1, "lower_mark_eV": -3.5, "upper_mark_eV": -1.1}}, "shares_within_0.3_eV_of_the_valence_band_top_percent": {"Cl 3p": 62, "Tl 6s": 34, "Sc 3d": 2, "the rest": 2}, "shares_within_0.3_eV_of_the_conduction_band_bottom_percent": {"Sc 3d": 86, "Cl 3p": 8, "Tl 6p": 3, "the rest": 4}, "shares_of_the_highest_filled_state_percent": {"Cl 3p": 64, "Tl 6s": 34, "the rest": 1}, "shares_of_the_lowest_empty_state_percent": {"Sc 3d": 84, "Tl 6p": 8, "Cl 3p": 4, "the rest": 4}}, "structure": {"cell": {"a": 6.491, "c": 13.744}, "sites": [["Tl", "2b", 0, 0, 0], ["Mg", "2c", "1/3", "2/3", 0.25], ["Sc", "2d", "2/3", "1/3", 0.25], ["Cl", "12i", 0.0008, 0.3747, 0.6459]], "relaxed_in": "r²SCAN+rVV10", "starting_structure": "a calculated one from the Alexandria database"}, "ground_state": {"method": "r²SCAN+rVV10", "program": "our DFT code", "energy_above_hull_meV_per_atom": 16, "magnetic_order": "none"}, "notes_on_the_results": {"notes": ["Part of Tl 6p lies far down, among the s bands, which pull its lower mark down to −14.4 eV, and can pull its centre too, which comes out at −5.34 eV, so neither is given as a value.", "Part of Sc 3d lies far down, among the s bands, which pull its lower mark down to −11.5 eV, and can pull its centre too, which comes out at −3.17 eV, so neither is given as a value."]}, "run_times": {"this_property": ["Our DFT code, r²SCAN+rVV10 single point with density of states (18 atoms, 75 k-points, 400-point k-mesh for the density of states): 33 s on 16 vCPUs (Intel Xeon)."]}}